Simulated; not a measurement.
{"formula": "RhPt2Zn6", "space_group": "C2/m", "property": "electric field gradients and quadrupole couplings", "method": {"name": "r²SCAN", "program": "dft", "known_error": "These runs use's own PAW data, which differ from the ground state's."}, "notes": ["The gradients are for atoms at rest. Vzz is the tensor's principal value of largest size. A coupling is the size of eQVzz/h, for the isotope's tabulated quadrupole moment Q (Stone, IAEA, INDC(NDS)-0833, 2021). A site's number counts its element's sites in the structure's order.", "Spin–orbit coupling is left out, which can move the gradients at and beside Pt. In our tests it moved some heavy elements' by next to nothing, and Bi's in Bi₂Se₃ by over half.", "We haven't compared a gradient at Pt with measurement, so the known error doesn't cover it."], "caution": "Some of these results are doubtful; see the notes after them.", "values": {"sites": {"Rh": {"Vzz_1e21_V_per_m2": 5.79, "asymmetry": 0.21}, "Pt": {"Vzz_1e21_V_per_m2": 12.6, "asymmetry": 0.38, "Vzz_axis": "at 45° to its shortest bond (to Zn)"}, "Zn1": {"Vzz_1e21_V_per_m2": -3.1, "asymmetry": 0.82, "isotope": "67Zn", "quadrupole_coupling_size_MHz": 9.16, "highest_NQR_line_MHz": 2.49}, "Zn2": {"Vzz_1e21_V_per_m2": 4.66, "asymmetry": 0.64, "isotope": "67Zn", "quadrupole_coupling_size_MHz": 13.7, "highest_NQR_line_MHz": 3.85}, "Zn3": {"Vzz_1e21_V_per_m2": 2.64, "asymmetry": 0.48, "isotope": "67Zn", "quadrupole_coupling_size_MHz": 7.79, "highest_NQR_line_MHz": 2.24}}}, "structure": {"cell": {"a": 8.018, "b": 3.965, "c": 8.06, "beta": 101.25}, "sites": [["Rh", "2a", 0, 0, 0], ["Pt", "4i", 0.3196, 0, 0.7646], ["Zn", "4i", 0.0057, 0, 0.3227], ["Zn", "4i", 0.3343, 0, 0.4381], ["Zn", "4i", 0.3369, 0, 0.0999]], "relaxed_in": "r²SCAN", "starting_structure": "a calculated one from the Alexandria database"}, "ground_state": {"method": "r²SCAN", "program": "dft", "energy_above_hull_meV_per_atom": 49, "magnetic_order": "none"}, "notes_on_the_results": {"notes": ["By Löwdin's projections in the DFT code, Pt's d orbitals hold 9.35 electrons, and dxy + dx²−y² − (dxz + dyz)/2 − dz² is −0.02, with z along the axis of Vzz. These counts move charge from anions to cations, so they compare only between sites with like neighbours, and to about 0.03 electron. A positive imbalance makes Vzz more positive, but uneven p orbitals, which aren't counted, often outweigh it.", "The gradient at Pt is what is left of large parts that cancel.", "At Rh, Zn1, Zn2 and Zn3, a coarser mesh of k-points may change the gradient by up to a quarter, or by 0.04 × 10²¹ V/m² where it is small.", "Where the asymmetry is near 1, Vzz's sign and axis say little."]}, "run_times": {"this_property": ["r²SCAN single point with electric field gradients (9 atoms, 3,388 k-points): 62 s on 16 vCPUs (Intel Xeon).", "r²SCAN single point with electric field gradients on a coarser k-mesh as a check (9 atoms, 1,536 k-points): 60 s on 4 vCPUs (Intel Xeon).", "r²SCAN single point (9 atoms, 768 k-points): 17 s on 16 vCPUs (AMD EPYC).", "Together these used 25 vCPU-minutes."]}}